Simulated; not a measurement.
{"formula": "Sc5SbTe4", "space_group": "Immm", "property": "electric field gradients and quadrupole couplings", "method": {"name": "r²SCAN+rVV10", "program": "dft", "known_error": "In our tests on 74 crystals, 83 quadrupole couplings of various elements lay typically 10% from the measured ones, and within 25% four times in five, though small ones can be far off."}, "notes": ["The gradients are for atoms at rest. Vzz is the tensor's principal value of largest size. A coupling is the size of eQVzz/h, for the isotope's tabulated quadrupole moment Q (Stone, IAEA, INDC(NDS)-0833, 2021). A site's number counts its element's sites in the structure's order.", "Spin–orbit coupling is left out, which can move the gradients at and beside Sb and Te. In our tests it moved some heavy elements' by next to nothing, and Bi's in Bi₂Se₃ by over half."], "caution": "Some of these results are doubtful; see the notes after them.", "structure": {"cell": {"a": 4.138, "b": 5.853, "c": 20.777}, "sites": [["Sc", "2a", 0, 0, 0], ["Sc", "4i", 0, 0, 0.2014], ["Sc", "4i", 0, 0, 0.4038], ["Sb", "2d", 0.5, 0, 0.5], ["Te", "4j", 0.5, 0, 0.1009], ["Te", "4j", 0.5, 0, 0.3013]], "relaxed_in": "r²SCAN+rVV10", "starting_structure": "a calculated one from the Alexandria database"}, "values": {"sites": {"Sc1": {"Vzz_1e21_V_per_m2": -1.87, "asymmetry": 0.03, "isotope": "45Sc", "quadrupole_coupling_size_MHz": 9.94, "highest_NQR_line_MHz": 2.13}, "Sc2": {"Vzz_1e21_V_per_m2": -0.06, "asymmetry": 0.92, "isotope": "45Sc", "quadrupole_coupling_size_MHz": 0.33, "highest_NQR_line_MHz": 0.064}, "Sc3": {"Vzz_1e21_V_per_m2": 0.87, "asymmetry": 0.19, "isotope": "45Sc", "quadrupole_coupling_size_MHz": 4.64, "highest_NQR_line_MHz": 0.99}, "Sb": {"Vzz_1e21_V_per_m2": 2.57, "asymmetry": 0.33, "Vzz_axis": "along b (towards a neighbouring Sc)", "isotope": "121Sb", "quadrupole_coupling_size_MHz": 33.7, "highest_NQR_line_MHz": 9.91}, "Te1": {"Vzz_1e21_V_per_m2": -1.05, "asymmetry": 0.76}, "Te2": {"Vzz_1e21_V_per_m2": -0.44, "asymmetry": 0.46}}}, "ground_state": {"method": "r²SCAN+rVV10", "program": "dft", "energy_above_hull_meV_per_atom": 57, "magnetic_order": "none"}, "notes_on_the_results": {"notes": ["By Löwdin's projections, Sb's p orbital along the axis of Vzz holds 1.38 electrons, and the two across it 1.38 each on average. These counts move charge from anions to cations, so they compare only between sites with like neighbours, and to about 0.03 electron. In our tests an imbalance of under 0.2 electron followed the gradient poorly.", "At Sc1, Sc2, Sc3, Te1 and Te2, a coarser mesh of k-points may change the gradient by up to a quarter, or by 0.04 × 10²¹ V/m² where it is small.", "Where the asymmetry is near 1, Vzz's sign and axis say little."]}, "run_times": {"this_property": ["r²SCAN+rVV10 single point with electric field gradients, 2 runs (10 atoms): 18 s (675 k-points) and 29 s (1,620 k-points) on 16 vCPUs (AMD EPYC).", "r²SCAN+rVV10 single point (10 atoms, 336 k-points): 17 s on 16 vCPUs (AMD EPYC).", "Together these used 17 vCPU-minutes."]}}